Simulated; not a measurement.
{"formula": "Pb3SnTe4", "space_group": "P4/mmm", "property": "electric field gradients and quadrupole couplings", "method": {"name": "r²SCAN+rVV10", "program": "dft", "known_error": "In our tests on 74 crystals, 83 quadrupole couplings of various elements lay typically 10% from the measured ones, and within 25% four times in five, though small ones can be far off."}, "notes": ["The gradients are for atoms at rest. Vzz is the tensor's principal value of largest size. A site's number counts its element's sites in the structure's order.", "Spin–orbit coupling is left out, which can move the gradients at and beside Pb, Sn and Te. In our tests it moved some heavy elements' by next to nothing, and Bi's in Bi₂Se₃ by over half.", "We haven't compared a gradient at Pb1 and Pb2 with measurement, so the known error doesn't cover it.", "The remaining notes are on the crystal's structure and ground state.", "Without spin–orbit coupling, the gap in r²SCAN+rVV10 of a compound of Pb, Bi or Po can be far wider than the real one, as it is in PbTe and Bi₂Te₃.", "With spin–orbit coupling a gap in r²SCAN+rVV10 is usually too narrow, so it needn't be nearer the real one than the gap without."], "structure": {"cell": {"a": 4.563, "c": 12.904}, "sites": [["Pb", "1a", 0, 0, 0], ["Pb", "2h", 0.5, 0.5, 0.2508], ["Sn", "1b", 0, 0, 0.5], ["Te", "1c", 0.5, 0.5, 0], ["Te", "1d", 0.5, 0.5, 0.5], ["Te", "2g", 0, 0, 0.2534]], "relaxed_in": "r²SCAN+rVV10", "starting_structure": "a calculated one from the Materials Project"}, "values": {"sites": {"Pb1": {"Vzz_1e21_V_per_m2": 1.01, "asymmetry": 0.0, "Vzz_axis": "along c (towards a neighbouring Te)"}, "Pb2": {"Vzz_1e21_V_per_m2": -0.35, "asymmetry": 0.0, "Vzz_axis": "along c (towards a neighbouring Te)"}, "Sn": {"Vzz_1e21_V_per_m2": -0.25, "asymmetry": 0.0}, "Te1": {"Vzz_1e21_V_per_m2": -0.23, "asymmetry": 0.0}, "Te2": {"Vzz_1e21_V_per_m2": -5.49, "asymmetry": 0.0}, "Te3": {"Vzz_1e21_V_per_m2": 2.86, "asymmetry": 0.0}}}, "ground_state": {"method": "r²SCAN+rVV10", "program": "dft", "energy_above_hull_meV_per_atom": 5, "magnetic_order": "none"}, "notes_on_the_results": {"notes": ["By Löwdin's projections, Pb1's p orbital along the axis of Vzz holds 0.60 electrons, and the two across it 0.60 each on average; Pb2's p orbital along the axis of Vzz holds 0.60 electrons, and the two across it 0.60 each on average. These counts move charge from anions to cations, so they compare only between sites with like neighbours, and to about 0.03 electron. In our tests an imbalance of under 0.2 electron followed the gradient poorly."]}, "run_times": {"this_property": ["r²SCAN+rVV10 single point with electric field gradients (8 atoms, 128 k-points): 12 s on 4 vCPUs (AMD EPYC).", "r²SCAN+rVV10 single point (8 atoms, 128 k-points): 26 s on 4 vCPUs (Intel Xeon).", "Together these used 2.5 vCPU-minutes."]}}